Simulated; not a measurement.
{"formula": "Bi3O5", "space_group": "C2/m", "property": "lattice thermal conductivity", "of": {"temperature_K": 300}, "method": {"name": "harmonic phonons by finite displacements in r²SCAN", "program": "Our DFT code for the forces and phonopy 4.13 for the interpolation, with our own scripts for the force constants and sums", "known_error": "In our tests of r²SCAN, 11 of 136 crystals with a measured structure had an imaginary mode, and in 7 crystals whose lowest mode was at 20i to 73i cm⁻¹, VASP's lay within 9 cm⁻¹ of it."}, "notes": ["The electrons are smeared by 0.15 eV, which weakens any anomaly that comes from the Fermi surface.", "In a metal an imaginary mode can depend on the functional: in our test on a compound without moments, one of about 70i cm⁻¹ in r²SCAN was a real 75 in PBEsol.", "The k-points can move a metal's low modes far: in our tests a denser mesh raised one by half in one metal, and made a large imaginary one real in another.", "Wavevectors q are in the reciprocal axes of the conventional cell.", "The vibrations are calculated without spin–orbit coupling, which can shift them with such heavy atoms."], "caution": "Some of these results are doubtful; see the notes after them.", "structure": {"cell": {"a": 11.668, "b": 5.617, "c": 4.215, "beta": 110.04}, "sites": [["Bi", "2a", 0, 0, 0], ["Bi", "4i", 0.3188, 0, 0.2758], ["O", "2c", 0, 0, 0.5], ["O", "8j", 0.1646, 0.2492, 0.1489]], "relaxed_in": "r²SCAN", "starting_structure": "a calculated one from the Materials Project"}, "values": {"conductivity_W_per_m_K": null}, "ground_state": {"method": "r²SCAN", "program": "our DFT code", "energy_above_hull_meV_per_atom": 70, "magnetic_order": "none"}, "notes_on_the_results": {"notes": ["No conductivity was calculated, since the Boltzmann equation needs every phonon to be real.", "The imaginary modes weren't calculated again with more k-points, although too few can make one where the bands are steep.", "There are imaginary modes at 5 of the 6 wavevectors that were calculated. The lowest calculated mode is 389i cm⁻¹ at q = (1/2, 1/2, 1/2). It has 100% of its kinetic energy on O. O moves furthest. So the crystal, as calculated, would distort at 0 K.", "The remaining notes are on the crystal's structure and ground state.", "The crystal's relaxation began in space group C2/c with 16 atoms in the primitive cell, and ended within 0.03 Å of the higher symmetry of space group C2/m.", "By the formula's charges, its Bi has a partly filled s shell, so in the real crystal those ions may split into two valences and open a gap. In our tests BaBiO₃, SrBiO₃ and BiO₂ were metals with one Bi site, but had gaps in lower forms with two."]}, "run_times": {"this_property": ["Our DFT code, r²SCAN single point, 69 runs: from 6 s (8 atoms, 768 k-points) to 1.9 min (16 atoms, 384 k-points) on 16 vCPUs, summing to 37 min.", "phonopy, phonon spectrum and thermal properties from given force constants (8 atoms): 3 s on 4 vCPUs (AMD EPYC).", "phonopy, phonon density of states from given force constants (8 atoms): 2 s on 4 vCPUs (AMD EPYC).", "Together these used 9.9 vCPU-hours."]}}